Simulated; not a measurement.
{"formula": "HfGeSe", "space_group": "P4/nmm", "property": "electric field gradients and quadrupole couplings", "method": {"name": "r²SCAN", "program": "dft", "known_error": "In our tests on 74 crystals, 83 quadrupole couplings of various elements lay typically 10% from the measured ones, and within 25% four times in five, though small ones can be far off."}, "notes": ["The gradients are for atoms at rest. Vzz is the tensor's principal value of largest size. A coupling is the size of eQVzz/h, for the isotope's tabulated quadrupole moment Q (Stone, IAEA, INDC(NDS)-0833, 2021).", "Spin–orbit coupling is left out, which can move the gradients at and beside Hf. In our tests it moved some heavy elements' by next to nothing, and Bi's in Bi₂Se₃ by over half."], "caution": "Some of these results are doubtful; see the notes after them.", "structure": {"origin_choice": 2, "cell": {"a": 3.701, "c": 8.251}, "sites": [["Hf", "2c", 0.25, 0.25, 0.2599], ["Ge", "2a", 0.75, 0.25, 0], ["Se", "2c", 0.25, 0.25, 0.6216]], "relaxed_in": "r²SCAN", "starting_structure": "a measured one from the Crystallography Open Database"}, "values": {"sites": {"Hf": {"Vzz_1e21_V_per_m2": -6.44, "asymmetry": 0.0, "isotope": "177Hf", "quadrupole_coupling_size_MHz": 525, "highest_NQR_line_MHz": 113}, "Ge": {"Vzz_1e21_V_per_m2": -14.5, "asymmetry": 0.0, "Vzz_axis": "along c", "isotope": "73Ge", "quadrupole_coupling_size_MHz": 68.5, "highest_NQR_line_MHz": 11.4}, "Se": {"Vzz_1e21_V_per_m2": -3.57, "asymmetry": 0.0}}}, "ground_state": {"method": "r²SCAN", "program": "dft", "energy_above_hull_meV_per_atom": 0, "magnetic_order": "none"}, "notes_on_the_results": {"notes": ["By Löwdin's projections, Ge's p orbital along the axis of Vzz holds 1.17 electrons, and the two across it 0.85 each on average. These counts move charge from anions to cations, so they compare only between sites with like neighbours, and to about 0.03 electron. They can explain a change of tens of percent in a gradient, but no smaller one.", "At Hf and Se, a coarser mesh of k-points may change the gradient by up to a quarter, or by 0.04 × 10²¹ V/m² where it is small."]}, "run_times": {"this_property": ["r²SCAN single point with electric field gradients (6 atoms, 3,388 k-points): 8 s on 16 vCPUs (AMD EPYC).", "r²SCAN single point with electric field gradients (6 atoms, 1,620 k-points): 12 s on 4 vCPUs (AMD EPYC).", "r²SCAN single point (6 atoms, 768 k-points): 12 s on 4 vCPUs (AMD EPYC).", "Together these used 3.7 vCPU-minutes."]}}